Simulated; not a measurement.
{"formula": "BaSr3Pd8", "space_group": "R3m", "property": "electric field gradients and quadrupole couplings", "method": {"name": "r²SCAN", "program": "our DFT code", "known_error": "In our tests on 74 crystals, 83 quadrupole couplings of various elements lay typically 10% from the measured ones, and within 25% four times in five, though small ones can be far off."}, "notes": ["The gradients are for atoms at rest. Vzz is the tensor's principal value of largest size. A coupling is the size of eQVzz/h, for the isotope's tabulated quadrupole moment Q (Stone, IAEA, INDC(NDS)-0833, 2021). A site's number counts its element's sites in the structure's order."], "caution": "Some of these results are doubtful; see the notes after them.", "values": {"sites": {"Ba": {"Vzz_1e21_V_per_m2": 0.27, "asymmetry": 0.0, "Vzz_axis": "along c (towards a neighbouring Sr)", "isotope": "137Ba", "quadrupole_coupling_size_MHz": 1.52, "highest_NQR_line_MHz": 0.762}, "Sr1": {"Vzz_1e21_V_per_m2": 0.79, "asymmetry": 0.0, "isotope": "87Sr", "quadrupole_coupling_size_MHz": 5.86, "highest_NQR_line_MHz": 0.976}, "Sr2": {"Vzz_1e21_V_per_m2": -0.22, "asymmetry": 0.0, "isotope": "87Sr", "quadrupole_coupling_size_MHz": 1.62, "highest_NQR_line_MHz": 0.27}, "Sr3": {"Vzz_1e21_V_per_m2": -0.73, "asymmetry": 0.0, "isotope": "87Sr", "quadrupole_coupling_size_MHz": 5.41, "highest_NQR_line_MHz": 0.902}, "Pd1": {"Vzz_1e21_V_per_m2": -13.5, "asymmetry": 0.0, "isotope": "105Pd", "quadrupole_coupling_size_MHz": 216, "highest_NQR_line_MHz": 64.7}, "Pd2": {"Vzz_1e21_V_per_m2": -11.9, "asymmetry": 0.0, "isotope": "105Pd", "quadrupole_coupling_size_MHz": 190, "highest_NQR_line_MHz": 57.0}, "Pd3": {"Vzz_1e21_V_per_m2": -13.1, "asymmetry": 0.09, "isotope": "105Pd", "quadrupole_coupling_size_MHz": 209, "highest_NQR_line_MHz": 62.7}, "Pd4": {"Vzz_1e21_V_per_m2": -12.4, "asymmetry": 0.12, "isotope": "105Pd", "quadrupole_coupling_size_MHz": 198, "highest_NQR_line_MHz": 59.2}}}, "structure": {"cell": {"a": 5.585, "c": 27.37}, "sites": [["Ba", "3a", 0, 0, 0], ["Sr", "3a", 0, 0, 0.1253], ["Sr", "3a", 0, 0, 0.4997], ["Sr", "3a", 0, 0, 0.6244], ["Pd", "3a", 0, 0, 0.312], ["Pd", "3a", 0, 0, 0.8126], ["Pd", "9b", 0.1665, 0.8335, 0.3968], ["Pd", "9b", 0.1672, 0.8328, 0.8947]], "relaxed_in": "r²SCAN", "starting_structure": "a calculated one from the Alexandria database"}, "ground_state": {"method": "r²SCAN", "program": "our DFT code", "energy_above_hull_meV_per_atom": 7, "magnetic_order": "none"}, "notes_on_the_results": {"notes": ["At Ba, a coarser mesh of k-points changes the gradient by 5%.", "The gradient at Pd1, Pd2, Pd3 and Pd4 is what is left of large parts that cancel. In our repeats of gradients over 0.3 × 10²¹ V/m² that passed our other checks, our DFT code's and VASP's sizes differed by over a quarter at 3 of 36 sites of Pd and 12 of 55 of Pt.", "At Sr1, Sr2, Sr3, Pd1, Pd2, Pd3 and Pd4, a coarser mesh of k-points may change the gradient by up to a quarter, or by 0.04 × 10²¹ V/m² where it is small."]}, "run_times": {"this_property": ["Our DFT code, r²SCAN single point with electric field gradients (12 atoms, 864 k-points): 24 s on 16 vCPUs (AMD EPYC).", "Our DFT code, r²SCAN single point with electric field gradients (12 atoms, 392 k-points): 47 s on 4 vCPUs (AMD EPYC).", "Together these used 9.5 vCPU-minutes."]}}